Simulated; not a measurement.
{"conductor": "Mo (bcc)", "boundary": "Σ51 (772)[1-10] symmetric tilt boundary", "disorientation_deg": 22.8, "series": ["The resistance of grain boundaries in Mo (bcc): symmetric tilt about [1-10]", "The resistance of the Σ51 (772)[1-10] symmetric tilt boundary in cubic conductors"], "method": "Landauer transmission at zero bias between two semi-infinite perfect crystals, from plane-wave PAW DFT in our DFT code, in r²SCAN, PBEsol and LAK (the meta-GGA of Lebeda, Aschebrock and Kümmel), all on one structure. The junction's potential comes from a slab of 156 atoms, with about 15 Å or more of each crystal, k-points that span 38 Å or more, a Gaussian smearing of 0.1 eV and no search for lower electronic states. The program then solved that slab again with Fermi–Dirac occupations at 300 K, on k-points that it chose for an error of 1% in the resistance (66 inequivalent ones in r²SCAN, where the table of runs counts the first run's). Each crystal's potential comes from a bulk run of its own. The plane waves fade out smoothly around 450 eV in r²SCAN, 300 eV in PBEsol and 570 eV in LAK. The conductance per area, G, is averaged over the electrons' energies at 300 K, with the atoms at rest, and is summed over 406 inequivalent k-points in r²SCAN, which the program refined. With G₁ and G₂ the perfect crystals' ballistic conductances, the specific resistance is 1/G − (1/G₁ + 1/G₂)/2, a formula that takes the arriving electrons' directions to be randomised. 1 fΩ m² is 10⁻¹⁵ Ω m².", "structure_found_by": "The clean boundary is flat, ordered and at 0 K. 1,020 trials on interatomic potentials, ranked by the learned potential PET-MAD, proposed its forms. r²SCAN relaxed the best in a periodic bicrystal, whose boundaries are about 12 Å apart, and this is the lowest that ended soundly, or the simplest that ties with it. It was then set between two perfect crystals at r²SCAN's lattice, which were held at the offset of that bicrystal's grains, and r²SCAN relaxed the 19 Å between them again, in a slab with about 7 Å or more of each.", "tests": "On 15 ordered grain boundaries in 11 conductors, 25 Å of each crystal in the slab changed the resistance by at most 0.5%. Relaxing a region about 10 Å thicker around each of those boundaries changed its resistance by at most 2%. As a second code, SIESTA with TBtrans repeated 200 of our smaller ordered boundaries in PBEsol, on the same structures and by the same formula. Of those, 95 had a guest, and 183 were drawn at random. It gave no result on 2 more. Our DFT code's whole resistance differed from SIESTA's by a median 1.3%, and by at most 20%.", "lab_check": "This method missed its lab check. As a share of what measured polycrystals show for each boundary crossed, which is itself uncertain by up to twofold, the median resistance of clean coincidence boundaries was about 90% in Al, 20% in Cu and 20% in Ni. Against less certain measurements it was about 50% in Au and 80% in Mo. Aluminium's coherent twin resisted 9 times as much as in its one measurement, in each of two programs. Earlier studies by this method missed too, as real boundaries in bulk metals resisted more than the calculated ones.", "doubts": ["Some of these results are doubtful; see the notes after them."], "results": {"r²SCAN": {"specific_resistance_fOhm_m2": 0.886, "conductance_per_fOhm_m2": 0.5771, "perfect_crystal's_ballistic_conductance_per_fOhm_m2": 1.18, "percent_of_channels_reflected": 51.1, "program's_estimate_of_the_k_sum's_error_in_the_conductance_percent": 0.8}, "PBEsol": {"specific_resistance_fOhm_m2": 0.846, "conductance_per_fOhm_m2": 0.6002, "perfect_crystal's_ballistic_conductance_per_fOhm_m2": 1.22, "percent_of_channels_reflected": 50.8, "program's_estimate_of_the_k_sum's_error_in_the_conductance_percent": 0.8}, "LAK": {"specific_resistance_fOhm_m2": 0.937, "conductance_per_fOhm_m2": 0.5498, "perfect_crystal's_ballistic_conductance_per_fOhm_m2": 1.13, "percent_of_channels_reflected": 51.5, "program's_estimate_of_the_k_sum's_error_in_the_conductance_percent": 0.7}}, "range_across_methods_as_percent_of_their_mean": 10.2, "resistivity_that_one_such_boundary_across_a_line_every_10_nm_would_add_uOhm_cm": {"r²SCAN": 8.86, "PBEsol": 8.46, "LAK": 9.37}, "copper_calculated_likewise": {"boundary": "Σ5 (210)[001] symmetric tilt boundary", "specific_resistance_fOhm_m2": {"r²SCAN": 0.142, "PBEsol": 0.14, "LAK": 0.146}, "this_boundary's_over_that": {"r²SCAN": 6.2, "PBEsol": 6.0, "LAK": 6.4}}, "the_boundary": {"about": "In r²SCAN, for the clean boundary in the periodic bicrystal. A bond joins atoms within 3.8 Å. An atom is disturbed if its neighbours lie, as a root mean square, over a tenth of the shortest bond from their places in either grain.", "lattice_constants_A": [3.151, 3.151, 3.151], "energy_J_m2": 2.039, "excess_volume_A3_per_A2": 0.27, "repeat's_area_A2": 50.1, "the_boundary's_plane_is": "a glide plane", "disturbed_atoms_per_nm2": 31.9, "net_bonds_missing_per_nm2": 8.0, "shortest_distances_A": {"bicrystal": {"Mo–Mo": 2.42}, "bulk": {"Mo–Mo": 2.73}}}, "its_electrons": {"method": "r²SCAN", "percent_reflected_at_0.15_eV_below_the_Fermi_level_at_it_and_0.15_eV_above": [49, 51, 53], "least_and_most_Bader_charge_e": {"between_the_crystals": {"Mo": [-0.18, 0.12]}, "in_the_lower_crystal": {"Mo": 0.01}}}, "structure": {"repeat_in_the_plane_A": [[4.4559, 0.0, 0.0], [0.0, 11.2505, 0.0]], "lower_crystal": {"fills_the_heights_below_A": 2.941, "vectors_A": [[-4.4559, 0.0, 0.0], [0.0, -11.2505, 0.0], [2.2279, -1.5442, 0.312]], "atoms_A": [["Mo", 0.0, 2.813, 6.216]]}, "atoms_between_A": [["Mo", 0.0, 7.006, 3.094], ["Mo", 2.228, 5.46, 3.406], ["Mo", 0.0, 3.919, 3.712], ["Mo", 2.228, 2.372, 4.033], ["Mo", 0.0, 0.84, 4.35], ["Mo", 2.228, 10.553, 4.673], ["Mo", 0.0, 9.02, 4.969], ["Mo", 2.228, 7.475, 5.269], ["Mo", 0.0, 5.917, 5.575], ["Mo", 2.228, 4.361, 5.875], ["Mo", 0.0, 2.812, 6.218], ["Mo", 2.228, 1.274, 6.55], ["Mo", 0.0, 10.986, 6.889], ["Mo", 2.228, 9.455, 7.177], ["Mo", 0.0, 7.908, 7.446], ["Mo", 2.228, 6.361, 7.705], ["Mo", 0.0, 4.796, 8.037], ["Mo", 2.228, 3.255, 8.38], ["Mo", 0.0, 1.7, 8.761], ["Mo", 2.228, 0.171, 9.115], ["Mo", 0.0, 9.886, 9.423], ["Mo", 2.228, 8.365, 9.602], ["Mo", 0.0, 6.755, 9.862], ["Mo", 2.228, 5.223, 10.131], ["Mo", 0.0, 3.794, 10.586], ["Mo", 2.228, 2.301, 10.801], ["Mo", 0.0, 0.504, 11.347], ["Mo", 2.228, 10.199, 11.743], ["Mo", 2.228, 7.009, 11.822], ["Mo", 0.0, 8.542, 11.828], ["Mo", 0.0, 2.916, 13.036], ["Mo", 2.228, 1.383, 13.043], ["Mo", 2.228, 4.574, 13.122], ["Mo", 0.0, 6.129, 13.518], ["Mo", 2.228, 7.926, 14.064], ["Mo", 0.0, 9.419, 14.279], ["Mo", 2.228, 10.848, 14.734], ["Mo", 0.0, 1.13, 15.003], ["Mo", 2.228, 2.74, 15.262], ["Mo", 0.0, 4.261, 15.442], ["Mo", 2.228, 5.796, 15.75], ["Mo", 0.0, 7.325, 16.104], ["Mo", 2.228, 8.88, 16.485], ["Mo", 0.0, 10.421, 16.828], ["Mo", 2.228, 0.736, 17.16], ["Mo", 0.0, 2.283, 17.418], ["Mo", 2.228, 3.83, 17.688], ["Mo", 0.0, 5.36, 17.976], ["Mo", 2.228, 6.9, 18.315], ["Mo", 0.0, 8.438, 18.647], ["Mo", 2.228, 9.986, 18.99], ["Mo", 0.0, 0.291, 19.29], ["Mo", 2.228, 1.85, 19.595], ["Mo", 0.0, 3.395, 19.895], ["Mo", 2.228, 4.928, 20.192], ["Mo", 0.0, 6.466, 20.514], ["Mo", 2.228, 7.998, 20.832], ["Mo", 0.0, 9.545, 21.153], ["Mo", 2.228, 11.085, 21.458], ["Mo", 0.0, 1.38, 21.771]], "upper_crystal": {"fills_the_heights_above_A": 21.924, "vectors_A": [[4.4559, 0.0, 0.0], [0.0, 11.2505, 0.0], [-2.2279, 1.5442, 0.312]], "atoms_A": [["Mo", 0.0, 8.438, 18.649]]}}, "notes_on_the_results": {"doubts": ["In the transmission's longer slab r²SCAN leaves a force of 0.11 eV/Å on a relaxed atom."]}, "run_times": ["r²SCAN relaxation between two leads, in our DFT code (104 atoms): 16 s on one H200.", "r²SCAN transmission in our DFT code (156 atoms): 303 s on one H200.", "PBEsol transmission in our DFT code (156 atoms): 184 s on one H200.", "LAK transmission in our DFT code (156 atoms): 356 s on one H200."]}